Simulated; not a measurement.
{"material": "amorphous Cu₆₈Ti₂₄N₈", "family": "amorphous metals", "design": {"base": "Cu", "second": "N", "second_percent": 8, "third": "Ti", "third_percent": 24, "fourth": null, "fourth_percent": 0}, "nominal_atomic_percent": {"Cu": 68.0, "N": 8.0, "Ti": 24.0}, "method": "One cell of this glass, which learned potentials quenched from the melt and DFT then relaxed. One cell's values scatter about the glass's. Where there is nitrogen, springs keep its atoms from pairing while a cell is hot, so a real melt might lose that nitrogen as gas. So fast a quench leaves more disorder than a real glass has, and the composition may really crystallise or unmix. VASP then calculated the cells in r²SCAN at one k-point, without spin. A cell counts as relaxed if no force is over 0.15 eV/Å. For the moduli, our DFT code relaxed the atoms of this cell further, to a tolerance of 0.01 eV/Å, in r²SCAN at one k-point, at VASP's volume and with spin treated as in VASP. No atom moved by more than 0.03 Å. Our DFT code then relaxed the atoms again under each of six strains, at ±1%. A cell gives no moduli if an atom then moves by over 0.15 Å. One k-point is coarse for a metal, so a finer mesh could move the moduli either way. The moduli are Voigt's averages, an upper bound. Neighbours are counted within the mean of their solid-angle shells (but within 0.4 Å of the sum of their covalent radii for a pair with N), and their means are over the atoms. The mean bond length averages each kind of bond's median. The formation energy is from the elements' crystals and molecules, whose runs had their own cutoff and k-meshes, with no correction.", "check_against_measurements": {"summary": "Against measurements on amorphous metals, this method's mean error, and its root-mean-square error in a change, were: density 3% high and 9% (31 cases); Young's modulus 9% low and 17% (58 cases, and 2 with no value). Over amorphous materials of all sorts, they were 1% high and 2% for 50 bond lengths, and 1% high and 13% for 53 coordination numbers. No formation energy or thermal conductivity was compared. Magnetisations were compared almost only for alloys rich in Fe, Co and Ni. The spins start parallel, so a dilute alloy can keep a moment here and really be no ferromagnet, as Co₄₅Y₅₅ did, with 0.12 T. Moduli for which DFT relaxed the atoms under strain, as here, weren't compared with measurements. In those that were, a learned potential proposed how the atoms shift, which relaxes them less fully, and so gives stiffer values. So this record's method is probably further below measured moduli, on average, than that comparison shows.", "properties": {"density": {"bar": "missed, with an error in a change of 9%, against a bar of 5.5% and 80% for predicting no change", "least_change_taken_as_resolved": "10%"}, "Young's modulus": {"bar": "unchecked", "least_change_taken_as_resolved": "22%"}}}, "caution": "Some of these results are doubtful; see the notes after them.", "atoms_in_the_cell": {"Cu": 68, "N": 8, "Ti": 24}, "density_g_per_cm3": 7.374, "youngs_modulus_gpa": 99.707, "mean_coordination": 11.44, "mean_bond_length_angstrom": 2.595, "formation_energy_ev_per_atom": -0.196, "bulk_modulus_gpa": 143.446, "shear_modulus_gpa": 36.017, "failures": [], "structure_from_the_learned_potential": {"cubic_cell_side_angstrom": 10.84, "positions_angstrom": {"Cu": [[9.08, 7.385, 5.62], [1.468, 6.893, 3.989], [10.506, 8.183, 7.509], [1.783, 9.685, 0.874], [1.231, 10.046, 6.974], [2.46, 1.309, 8.115], [9.261, 4.883, 9.745], [7.665, 8.998, 4.497], [1.052, 7.853, 9.809], [6.897, 3.065, 4.085], [1.383, 10.192, 9.353], [5.752, 5.28, 3.477], [10.164, 7.529, 3.155], [0.48, 5.172, 2.513], [7.089, 3.798, 10.19], [5.376, 1.186, 2.233], [5.279, 9.687, 3.872], [6.011, 9.869, 1.177], [2.661, 4.548, 0.686], [3.377, 0.141, 6.014], [10.123, 3.519, 8.033], [9.067, 6.467, 1.134], [8.577, 4.527, 3.227], [0.449, 5.671, 0.014], [9.591, 4.148, 1.143], [3.871, 9.017, 1.826], [5.039, 5.195, 9.95], [6.425, 5.526, 7.767], [0.855, 3.055, 1.229], [9.583, 7.24, 9.535], [5.918, 1.495, 10.583], [5.833, 9.925, 9.513], [8.128, 8.674, 2.13], [7.793, 5.095, 5.481], [5.955, 7.711, 2.524], [1.205, 0.809, 2.294], [1.641, 9.265, 3.231], [7.879, 6.705, 3.571], [3.38, 4.229, 8.064], [10.74, 0.217, 0.353], [1.704, 1.513, 10.446], [8.947, 5.847, 7.499], [3.592, 2.522, 6.151], [4.949, 0.994, 8.147], [6.734, 1.933, 6.359], [0.291, 8.7, 5.176], [4.411, 3.126, 3.707], [3.168, 2.12, 1.546], [3.785, 2.765, 10.002], [7.832, 3.656, 7.66], [3.841, 7.408, 3.646], [2.202, 7.865, 7.684], [2.741, 6.061, 9.642], [7.311, 6.278, 9.809], [5.163, 1.159, 4.762], [5.575, 3.211, 8.377], [1.358, 3.699, 9.457], [3.261, 0.377, 3.474], [3.097, 5.138, 3.088], [3.6, 9.831, 8.154], [4.367, 6.296, 1.285], [7.796, 8.562, 10.548], [3.349, 8.448, 10.208], [9.619, 9.855, 9.23], [10.717, 1.093, 7.969], [6.856, 5.501, 1.271], [5.567, 7.726, 10.677], [2.865, 8.674, 5.45]], "N": [[8.62, 1.003, 2.314], [1.177, 5.198, 6.321], [7.98, 1.754, 10.475], [4.783, 5.957, 6.52], [7.886, 10.124, 7.691], [9.594, 0.723, 4.678], [5.948, 8.323, 7.023], [0.243, 2.943, 4.917]], "Ti": [[0.625, 5.806, 8.09], [7.728, 8.174, 7.893], [1.271, 3.218, 6.646], [5.923, 7.188, 5.413], [0.81, 0.821, 5.027], [10.571, 4.974, 5.034], [3.831, 0.111, 10.66], [7.645, 2.6, 1.556], [5.42, 4.152, 5.918], [1.973, 7.129, 1.465], [8.246, 0.058, 0.675], [10.251, 8.631, 0.707], [6.177, 10.179, 6.493], [9.832, 2.362, 10.177], [7.576, 0.616, 3.983], [9.225, 10.34, 6.238], [9.941, 10.3, 3.081], [9.981, 2.286, 3.207], [1.926, 2.963, 3.752], [7.765, 1.056, 8.53], [4.636, 7.319, 8.069], [9.274, 2.407, 5.866], [2.92, 5.888, 5.842], [5.026, 3.742, 1.344]]}}, "structure_relaxed_by_dft": {"cubic_cell_side_angstrom": 10.792, "positions_angstrom": {"Cu": [[8.998, 7.429, 5.645], [1.037, 6.776, 3.596], [10.567, 8.232, 7.468], [1.743, 9.59, 0.646], [1.308, 10.141, 6.741], [2.472, 1.159, 8.003], [9.42, 4.809, 9.488], [7.549, 9.038, 4.327], [1.234, 7.727, 9.763], [6.544, 3.455, 4.088], [1.224, 9.965, 9.076], [5.301, 5.569, 3.705], [9.824, 8.081, 3.553], [0.624, 4.76, 2.336], [7.343, 3.848, 10.249], [5.235, 0.691, 1.954], [5.195, 9.852, 3.972], [5.838, 9.378, 0.736], [2.641, 4.264, 0.822], [3.241, 0.626, 5.739], [10.31, 3.481, 7.789], [9.599, 6.261, 2.15], [8.591, 4.374, 3.333], [0.438, 5.639, 0.016], [9.358, 4.146, 1.02], [3.78, 9.266, 1.849], [5.041, 4.667, 10.418], [6.892, 5.732, 8.75], [0.655, 2.825, 0.936], [9.659, 7.227, 9.349], [5.69, 1.821, 10.604], [5.647, 9.449, 9.127], [7.945, 8.347, 1.943], [7.988, 5.02, 5.525], [5.743, 7.788, 2.644], [1.097, 0.663, 2.064], [1.449, 9.179, 3.092], [7.611, 6.608, 3.732], [3.47, 4.461, 8.094], [10.487, 0.033, 0.213], [1.479, 1.304, 10.145], [9.141, 5.858, 7.377], [4.174, 2.554, 6.752], [5.017, 0.975, 8.285], [6.635, 2.175, 6.236], [0.673, 8.397, 5.286], [3.963, 3.676, 4.683], [3.066, 1.797, 1.169], [3.584, 2.66, 9.72], [7.933, 3.719, 7.691], [3.522, 7.545, 3.525], [2.225, 7.923, 7.522], [2.908, 5.927, 9.882], [8.15, 6.241, 0.19], [5.014, 1.533, 4.352], [5.693, 3.309, 8.515], [1.339, 3.667, 9.418], [3.124, 0.332, 3.325], [2.891, 5.193, 3.124], [3.623, 9.81, 7.777], [4.388, 6.131, 1.403], [7.768, 8.51, 10.279], [3.628, 8.28, 10.269], [9.427, 9.949, 9.008], [10.705, 1.086, 7.799], [6.747, 5.115, 1.741], [5.828, 7.105, 10.538], [3.118, 9.029, 5.323]], "N": [[8.419, 1.004, 2.27], [1.331, 5.052, 6.288], [7.73, 1.703, 10.439], [4.621, 6.224, 6.382], [7.95, 10.152, 7.503], [9.522, 0.802, 4.541], [5.861, 8.457, 7.194], [0.445, 2.817, 4.751]], "Ti": [[0.877, 5.774, 8.017], [7.731, 8.197, 7.77], [1.616, 3.105, 6.375], [5.643, 7.613, 5.427], [0.75, 0.738, 4.766], [10.732, 4.827, 4.925], [3.789, 0.009, 10.296], [7.47, 2.556, 1.594], [5.662, 4.642, 6.408], [2.082, 7.1, 1.343], [7.952, 10.789, 0.617], [10.136, 8.338, 0.734], [6.176, 10.307, 6.47], [9.595, 2.259, 9.944], [7.471, 0.853, 4.052], [9.206, 10.221, 6.012], [9.712, 10.382, 2.86], [9.965, 2.314, 3.05], [1.992, 2.801, 3.349], [7.617, 1.107, 8.411], [4.688, 7.12, 8.103], [9.296, 2.461, 5.737], [2.823, 6.122, 5.613], [4.737, 3.388, 2.151]]}}, "notes_on_the_results": {"known_limit": "A later test found that the cells of amorphous Cu₆₈Ti₂₄N₈ have partly unmixed. On average, Cu is 82% of the atoms in a cell's richer half and 54% in the other, where a random mix would give about 76% and 60%. The means over the cells may therefore depend on their size, and needn't be a uniform film's."}, "run_times": ["tight r²SCAN relaxation in our DFT code, 6 runs (100 atoms): 26 to 36 s each on 16 vCPUs (AMD EPYC, Intel Xeon).", "r²SCAN relaxations in our DFT code at a strain of each sign, 21 runs (100 atoms): 56 to 252 s each on 16 vCPUs (AMD EPYC, Intel Xeon)."]}